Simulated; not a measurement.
{"formula": "SrLu2F8", "space_group": "C2/m", "property": "electric field gradients and quadrupole couplings", "method": {"name": "r²SCAN", "program": "dft", "known_error": "In our tests on 74 crystals, 83 quadrupole couplings of various elements lay typically 10% from the measured ones, and within 25% four times in five, though small ones can be far off."}, "notes": ["The gradients are for atoms at rest. Vzz is the tensor's principal value of largest size. A coupling is the size of eQVzz/h, for the isotope's tabulated quadrupole moment Q (Stone, IAEA, INDC(NDS)-0833, 2021). A site's number counts its element's sites in the structure's order.", "Spin–orbit coupling is left out, which can move the gradients at and beside Lu. In our tests it moved some heavy elements' by next to nothing, and Bi's in Bi₂Se₃ by over half.", "The remaining notes are on the crystal's structure and ground state.", "r²SCAN puts Lu's filled 4f levels above fluorine's 2p band, so a fluoride's gap can be too narrow in r²SCAN. In our tests two Lu fluorides' gaps lay 1.2 to 1.3 eV under those with Y in place of Lu, against 0.2 to 0.3 in HSE06.", "The gap of a halide in r²SCAN is typically 25 to 35% too narrow, by our tests."], "caution": "Some of these results are doubtful; see the notes after them.", "structure": {"cell": {"a": 6.796, "b": 10.099, "c": 4.153, "beta": 101.27}, "sites": [["Sr", "2a", 0, 0, 0], ["Lu", "4h", 0, 0.3224, 0.5], ["F", "4g", 0, 0.2509, 0], ["F", "4i", 0.3833, 0, 0.2103], ["F", "8j", 0.1888, 0.1363, 0.5709]], "relaxed_in": "r²SCAN", "starting_structure": "a calculated one, made by putting other elements into a structure from the Materials Project or the Crystallography Open Database and relaxing it with the learned potential PET-OMat"}, "values": {"sites": {"Sr": {"Vzz_1e21_V_per_m2": 3.54, "asymmetry": 0.36, "isotope": "87Sr", "quadrupole_coupling_size_MHz": 26.1, "highest_NQR_line_MHz": 4.3}, "Lu": {"Vzz_1e21_V_per_m2": 10.5, "asymmetry": 0.05, "Vzz_axis": "at 54° to its shortest bond (to F)", "isotope": "175Lu", "quadrupole_coupling_size_MHz": 889, "highest_NQR_line_MHz": 190}, "F1": {"Vzz_1e21_V_per_m2": 4.19, "asymmetry": 0.55}, "F2": {"Vzz_1e21_V_per_m2": -5.45, "asymmetry": 0.34}, "F3": {"Vzz_1e21_V_per_m2": -2.16, "asymmetry": 0.87}}}, "ground_state": {"method": "r²SCAN", "program": "dft", "energy_above_hull_meV_per_atom": 10, "magnetic_order": "none"}, "notes_on_the_results": {"notes": ["Where the asymmetry is near 1, Vzz's sign and axis say little."]}, "run_times": {"this_property": ["r²SCAN single point with electric field gradients (11 atoms, 288 k-points): 19 s on 4 vCPUs (Intel Xeon)."]}}